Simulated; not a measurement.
{"formula": "Au4Sn2GeBi", "space_group": "I4/mmm", "property": "optical response and colour of a metal", "method": {"name": "r²SCAN", "program": "dft", "known_error": "In our tests on 21 metals, its reflectance near 633 nm missed the measured one by 4 percentage points in the median, but by 19 to 28 in copper, TiN and AuAl₂, and in an earlier test by 38 in VN."}, "notes": ["The spectrum is that of independent particles, without local fields or spin–orbit coupling. The free electrons' damping isn't calculated, but taken as 0.1 eV. The transitions between bands are smeared by 0.1 eV, and their lifetimes, which would smooth peaks and dips, are left out.", "A reflectance is a flat surface's at normal incidence, and the colour is that of its mirror reflection in daylight. They and ε are means over polarisations. The film is free-standing and has that mean ε, and the sunlight is AM1.5G. The sphere is far smaller than the wavelength, and a value for a range is a mean over photon energy. The dip is the lowest clear local minimum from 390 to 750 nm, and its place is only rough.", "r²SCAN puts the filled d bands of Au too high, so any transitions from them begin too low, in a true metal by some tenths of an eV.", "The lowest plasmon is taken as the first energy at which ε₁ rises through zero with an ε₂ under 2, or under 5 if that zero is sharp. The strongest peak of energy loss can lie far higher. Over 8 eV ε₁ often grazes zero, so the plasmon can be many eV wide, and another zero could have counted. Its energy hasn't been tested against measurement."], "values": {"unscreened_plasma_energy_of_free_electrons_eV": 8.63, "least_unscreened_plasma_energy_over_polarisations_eV": 8.56, "polarisation_of_plasmon_and_onset": "none, as they are those of the mean ε", "lowest_plasmon_eV": 10.09, "interband_onset_eV": null, "reflectance_percent": {"450 nm": 84, "550 nm": 82, "633 nm": 80, "650 nm": 80}, "permittivity_at_633_nm": {"ε1": -29, "ε2": 23}, "dip_in_reflectance": {"wavelength_nm": 680, "reflectance_percent": 80}, "interband_ε2": {"0.5 eV": 120, "0.75 eV": 52, "1 eV": 33, "1.25 eV": 25, "1.5 eV": 23, "2 eV": 21, "3 eV": 5.7, "5 eV": 3.2}, "plasmonic_quality_−ε1/ε2_at_633_nm": 1.2, "colour_CIELAB": {"L*": 93, "a*": -1, "b*": -2, "C*": 2}, "sunlight_absorbed_by_an_opaque_piece_percent": 15, "daylight_through_a_10_nm_film_percent": 15, "width_of_hyperbolic_range_eV": 0.0, "absorption_of_a_small_sphere_in_water_um2_per_um3": {"400 to 700 nm": 6.6, "700 to 1350 nm": 1.7}, "mean_interband_ε2_from_800_to_2500_nm": 43}, "structure": {"cell": {"a": 5.699, "c": 11.253}, "sites": [["Au", "4c", 0, 0.5, 0], ["Au", "4e", 0, 0, 0.2317], ["Sn", "4d", 0, 0.5, 0.25], ["Ge", "2a", 0, 0, 0], ["Bi", "2b", 0, 0, 0.5]], "relaxed_in": "r²SCAN", "starting_structure": "a calculated one from the Alexandria database"}, "ground_state": {"method": "r²SCAN", "program": "dft", "energy_above_hull_meV_per_atom": 91, "magnetic_order": "none"}, "notes_on_the_results": {"notes": ["The free electrons' plasma energy is 8.63 eV (8.6 across c and 8.8 along c). With the transitions between bands, the lowest plasmon lies at 10.09 eV, where the mean ε₁ rises through zero and ε₂, with the free electrons' part, is 1.3.", "Up to 8 eV, the mean ε₂ of the transitions between bands has a local peak of 3.2 at 5.2 eV. It is already over 1 at 0.3 eV, the lowest energy that is looked at, so no onset is given. A clear window, in which it stays under 1 just above the plasmon, is looked for only where the plasmon lies under 5 eV.", "At 633 nm, depending on the polarisation, it reflects 79% across c and 84% along c, a contrast of 5 points.", "The absorption of a small sphere of it in water has no strong, clear peak between 0.5 and 5 eV, but rises to 165 μm² per μm³ by 5 eV. The sphere's plasmon needs ε₁ near −3.5 and a small ε₂.", "The remaining notes are on the crystal's structure and ground state.", "The crystal's relaxation began in space group Fmmm with 8 atoms in the primitive cell, and ended within 0.03 Å of the higher symmetry of space group I4/mmm."]}, "run_times": {"this_property": ["r²SCAN single point with independent-particle optics (8 atoms, 400 k-points, 200-point k-mesh for the optics, 122 bands, k·p interpolation between the k-points): 1.9 min on 4 vCPUs (AMD EPYC)."]}}